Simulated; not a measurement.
{"formula": "BaNd2CuO5", "space_group": "P4/mbm", "property": "formation and cohesive energy", "units": {"formation energy": "eV per atom"}, "notes": ["The measured volume is a single paper's, mostly at room temperature, and other papers' can differ from it by 1 or 2%.", "These energies are for 0 K, without zero-point motion, and without spin–orbit coupling unless their method names it.", "The starting structure is a measured one from the Crystallography Open Database, with 18 atoms in the primitive cell.", "Our PAW files hold the 4f electrons of Nd in the core, as those of a trivalent ion, so its 4f moments and levels are left out unless a method treats that shell by name.", "The ground states with a U are in r²SCAN+U (U = 3 eV on Cu).", "Each ground state has the lowest of a few collinear magnetic orders, which needn't be the real crystal's.", "A method without structure_from relaxed the crystal itself. Its time sums all of its runs on this crystal, with any search of magnetic orders. A method with structure_from starts from that ground state, whose runs its time leaves out, and so does one with relaxed_again_from, which then relaxes the crystal by its own method. Runs on elements and free atoms, which many crystals share, are mostly left out too. Machines differ, so like runs' times can differ severalfold. K-points are counted before symmetry."], "calculated": {"the local density approximation": [{"method": "LDA", "program": "dft", "notes": ["Its PAW files were made for PBE, and in tests two programs' LDA formation energies typically differed by 0.01 eV per atom, and by 0.02 in oxides."], "values": {"formation energy": -2.899}, "volume_above_measured_percent": -4.4, "magnetic_order": "antiferromagnetic, undecided", "vCPU_hours": 1.2, "longest_run": "LDA single point (36 atoms, 32 k-points, spin-polarised, light settings): 85 s on 4 vCPUs (Intel Xeon)"}], "GGAs": [{"method": "BLYP", "program": "dft", "values": {"formation energy": -2.666}, "volume_above_measured_percent": 6.9, "magnetic_order": "antiferromagnetic, undecided", "vCPU_hours": 1.2, "longest_run": "BLYP single point (36 atoms, 32 k-points, spin-polarised, light settings): 75 s on 4 vCPUs (Intel Xeon)"}, {"method": "PBE", "program": "dft", "values": {"formation energy": -2.554}, "volume_above_measured_percent": 2.8, "magnetic_order": "antiferromagnetic, undecided", "vCPU_hours": 1.1, "longest_run": "PBE single point (36 atoms, 32 k-points, spin-polarised, light settings): 94 s on 4 vCPUs (Intel Xeon)"}, {"method": "PBEsol", "program": "dft", "values": {"formation energy": -2.649}, "volume_above_measured_percent": -1.6, "magnetic_order": "antiferromagnetic, undecided", "vCPU_hours": 0.97, "longest_run": "PBEsol single point (36 atoms, 32 k-points, spin-polarised, light settings): 1.9 min on 4 vCPUs (Intel Xeon)"}, {"method": "revPBE", "program": "dft", "values": {"formation energy": -2.402}, "volume_above_measured_percent": 5.1, "magnetic_order": "antiferromagnetic, undecided", "vCPU_hours": 0.85, "longest_run": "revPBE single point (36 atoms, 24 k-points, spin-polarised, light settings): 65 s on 4 vCPUs (Intel Xeon)"}, {"method": "RPBE", "program": "dft", "values": {"formation energy": -2.386}, "volume_above_measured_percent": 6.0, "magnetic_order": "antiferromagnetic, undecided", "vCPU_hours": 1.3, "longest_run": "RPBE relaxation (18 atoms, 72 k-points, spin-polarised, 7 steps): 90 s on 16 vCPUs (Intel Xeon)"}], "GGAs with dispersion forces": [{"method": "PBE+D3", "program": "dft", "values": {"formation energy": -2.637}, "volume_above_measured_percent": 0.4, "magnetic_order": "antiferromagnetic, undecided", "vCPU_hours": 0.91, "longest_run": "PBE+D3 relaxation (18 atoms, 72 k-points, spin-polarised, 6 steps): 46 s on 16 vCPUs (Intel Xeon)"}, {"method": "revPBE+D3", "program": "dft", "values": {"formation energy": -2.555}, "volume_above_measured_percent": 0.6, "magnetic_order": "ferromagnetic, undecided", "vCPU_hours": 1.1, "longest_run": "revPBE+D3 relaxation (18 atoms, 72 k-points, spin-polarised, 7 steps): 88 s on 16 vCPUs (Intel Xeon)"}], "meta-GGAs": [{"method": "r²SCAN", "program": "dft", "values": {"formation energy": -2.863}, "volume_above_measured_percent": 0.6, "magnetic_order": "ferromagnetic, undecided", "vCPU_hours": 1.1, "longest_run": "r²SCAN single point (36 atoms, 72 k-points, spin-polarised): 70 s on 16 vCPUs (Intel Xeon)"}, {"method": "r²SCAN+D3", "program": "dft", "values": {"formation energy": -2.906}, "volume_above_measured_percent": -0.4, "magnetic_order": "ferromagnetic, undecided", "vCPU_hours": 0.58, "longest_run": "r²SCAN+D3 single point (36 atoms, 16 k-points, spin-polarised, light settings): 57 s on 4 vCPUs (Intel Xeon)"}, {"method": "r²SCAN+D4", "program": "dft", "values": {"formation energy": -2.907}, "volume_above_measured_percent": -0.1, "magnetic_order": "ferromagnetic, undecided", "vCPU_hours": 0.82, "longest_run": "r²SCAN+D4 single point (36 atoms, 18 k-points, spin-polarised, light settings): 40 s on 4 vCPUs (Intel Xeon)"}, {"method": "r²SCAN+rVV10", "program": "dft", "values": {"formation energy": -2.932}, "volume_above_measured_percent": -0.5, "magnetic_order": "ferromagnetic, undecided", "vCPU_hours": 1.1, "longest_run": "r²SCAN+rVV10 single point with band energies (18 atoms, 144 k-points, bands at 44 k-points, spin-polarised): 49 s on 16 vCPUs (Intel Xeon)"}], "functionals with a Hubbard U": [{"method": "r²SCAN+U", "program": "dft", "is_fitted_to_such_measurements": true, "notes": ["The reference energies of O₂, F₂, Cl₂ and each metal with a U, and most values of U, were fitted to measured formation enthalpies, which may have included this crystal's."], "values": {"formation energy": -2.938}, "volume_above_measured_percent": 0.7, "magnetic_order": "ferromagnetic, undecided", "vCPU_hours": 0.85, "longest_run": "r²SCAN+U single point with band energies (18 atoms, 144 k-points, bands at 44 k-points, spin-polarised): 55 s on 16 vCPUs (Intel Xeon)"}], "hybrid functionals": [{"method": "B3LYP", "program": "dft", "values": {"formation energy": -2.831}, "volume_above_measured_percent": 3.9, "magnetic_order": "ferromagnetic, undecided", "vCPU_hours": 23, "longest_run": "B3LYP relaxation (36 atoms, 18 k-points, spin-polarised, 5 steps): 22 min on 32 vCPUs (Intel Xeon)"}, {"method": "HSE06", "program": "dft", "values": {"formation energy": -2.693}, "volume_above_measured_percent": 0.2, "magnetic_order": "ferromagnetic, undecided", "vCPU_hours": 16, "longest_run": "HSE06 relaxation (36 atoms, 18 k-points, spin-polarised, 4 steps): 12 min on 32 vCPUs (Intel Xeon)"}, {"method": "HSE06+D3", "program": "dft", "values": {"formation energy": -2.803}, "volume_above_measured_percent": -2.9, "magnetic_order": "ferromagnetic, undecided", "vCPU_hours": 21, "longest_run": "HSE06+D3 relaxation (18 atoms, 36 k-points, spin-polarised, 6 steps): 14 min on 16 vCPUs (Intel Xeon)"}, {"method": "HSEsol", "program": "dft", "values": {"formation energy": -2.784}, "volume_above_measured_percent": -2.6, "magnetic_order": "ferromagnetic, undecided", "vCPU_hours": 17, "longest_run": "HSEsol relaxation (36 atoms, 18 k-points, spin-polarised, 5 steps): 12 min on 32 vCPUs (Intel Xeon)"}, {"method": "PBE0", "program": "dft", "values": {"formation energy": -2.725}, "volume_above_measured_percent": 0.3, "magnetic_order": "ferromagnetic, undecided", "vCPU_hours": 14, "longest_run": "PBE0 relaxation (36 atoms, 18 k-points, spin-polarised, 4 steps): 9.8 min on 32 vCPUs (Intel Xeon)"}, {"method": "r²SCAN0", "program": "dft", "values": {"formation energy": -2.945}, "volume_above_measured_percent": -0.7, "magnetic_order": "ferromagnetic, undecided", "vCPU_hours": 20, "longest_run": "r²SCAN0 relaxation (18 atoms, 36 k-points, spin-polarised, 5 steps): 13 min on 16 vCPUs (AMD EPYC)"}, {"method": "r²SCANh", "program": "dft", "values": {"formation energy": -2.895}, "volume_above_measured_percent": 0.1, "magnetic_order": "ferromagnetic, undecided", "vCPU_hours": 17, "longest_run": "r²SCANh relaxation (18 atoms, 36 k-points, spin-polarised, 5 steps): 11 min on 16 vCPUs (Intel Xeon)"}]}}